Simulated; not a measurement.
{"material": "MgEr on InGaP₂(001)", "family": "metallic compounds on III–V and II–VI semiconductors", "design": {"semiconductor": "InGaP2", "face": "(001)", "contact": "MgEr"}, "name": "MgEr on InGaP₂(001)", "semiconductor": "InGaP2", "semiconductor_face": "(001)", "contact": "MgEr", "contact_structure": "relaxed from COD 1524576", "contact_space_group": "Pm-3m", "spin": "none, so any magnetic order is left out", "terminating_element": null, "segregated_element": null, "method": "Periodic cells of alternating semiconductor and contact, each with two interfaces and its own orientation of the contact, which takes the strain. The learned potential PET-MAD chose each cell's endings and arrangement. Our DFT code then relaxed all but the semiconductor's middle in r²SCAN (PAW, 480 eV). A barrier joins r²SCAN's Fermi level to the bulk's HSE06 band edges through the electrostatic potential in that middle, with spin–orbit coupling in the valence edge. It and the interface energy are means of the cell's two interfaces. The interface energy is against the bulk semiconductor and the strained contact, whose strain energy is the learned potential's, at the chemical potentials given, which are in the middle of any range that is left free, and against the pure element for any added atoms. That with no reservoir has each cell at the potentials that favour it least, of those that the two crystals allow with the difference between the two mixed elements held as given. A relaxation has settled once its forces are under 0.12 eV/Å and the next step promises under 0.03 eV, or once they are under 0.35 eV/Å and two steps have gained under 0.03 eV.", "check_against_measurements": {"summary": "This method failed its comparison with measurements on such contacts. Against 47 published barriers of cleanly laid contacts on III–V crystals, nearly all pure metals and two on an antimony-covered face, it was 0.30 eV off (root mean square), and 0.19 eV too low on average. The difference between two contacts on one crystal was 0.22 eV off, which is worse than the 0.17 eV of predicting none, though the difference between two semiconductors under one metal did beat that. These compounds, the ordered alloys and interface energies are unchecked. So these values are this method's, and aren't known to be a real contact's.", "properties": {}}, "known_limit": "Where our DFT code holds a lanthanide's 4f shell in the core, it uses pslibrary's PAW files with an added f projector. That projector was set by agreement with VASP, so a repeat in VASP isn't wholly independent.", "notes": ["the 4f electrons of Er are held in the core, as for a trivalent atom", "every interface is clean and at 0 K; the search lets the outer 3 to 4 Å of each crystal mix, which for a reactive metal can take up most or all of the contact, as that may be only 11 Å thick", "the search is short and can miss the lowest arrangement, and the barriers have no image lowering or band bending", "the k-mesh is shifted to leave out the zone's centre, so states at a band's very edge aren't sampled; a negative barrier means that the Fermi level lies in the band, and its size is rough", "VASP supplied the band edges' small steps from the k-mesh to the true extrema, and the spin–orbit shift", "the learned potential was given Y in place of Er", "the two mixed elements' chemical potentials differ as the energies of formation of InP and GaP do, or as nearly as the contact allows", "InGaP₂ is an ordered crystal, which stands for the alloy with equal parts"], "caution": "Some of these results are doubtful; see the notes after them.", "electron_barrier_eV": 0.57, "hole_barrier_eV": 1.16, "hse06_band_gap_eV": 1.73, "interface_energy_J_per_m2": -2.0, "interface_energy_with_no_reservoir_J_per_m2": -1.74, "values_are": "means over the cells", "cells_without_a_result": 0, "barrier_standard_error_eV": 0.16, "barrier_standard_error_is": "from these cells' scatter", "chemical_potentials_against_the_elements_eV": {"In": -0.35, "Ga": -0.64, "P": -0.35, "Mg": -0.09, "Er": -0.09}, "cells": [{"contact_face": "(100)", "contact_strains_percent": [-4.9, -4.9], "area_angstrom2": 64.1, "formula": "Er18Ga16In17Mg15P39", "electron_barrier_eV": 0.33, "hole_barrier_eV": 1.4, "interface_energy_J_per_m2": -2.14, "rough_electron_barriers_at_the_semiconductors_upper_and_lower_faces_from_the_field_in_its_middle_eV": [0.1, 0.56], "k_mesh": [4, 4, 1], "largest_force_eV_per_angstrom": 0.113, "relaxation_settled": true, "thickest_mixed_layer_angstrom": 5.1, "contact_atoms": 33, "contact_atoms_over_3.6_angstrom_from_the_semiconductors": 4, "structure_from_the_learned_potential": {"lattice_angstrom": [[8.004, 0.0, 0.0], [0.0, 8.004, 0.0], [-2.254, 2.105, 39.346]], "species": ["P", "P", "Mg", "Mg", "Mg", "Mg", "Mg", "Er", "P", "P", "P", "P", "Er", "Er", "Er", "In", "In", "In", "In", "P", "P", "P", "P", "Ga", "Ga", "Ga", "Ga", "P", "P", "P", "P", "In", "In", "In", "In", "P", "P", "P", "P", "Ga", "Ga", "Ga", "Ga", "P", "P", "P", "P", "In", "In", "In", "In", "P", "P", "P", "P", "Ga", "Ga", "Ga", "Ga", "P", "P", "P", "P", "In", "In", "In", "In", "P", "P", "P", "P", "Ga", "Ga", "Ga", "Ga", "Er", "P", "P", "Er", "Er", "P", "P", "Er", "Mg", "Mg", "Mg", "Mg", "Mg", "In", "P", "Er", "Er", "Er", "Er", "Er", "Mg", "Mg", "Mg", "Mg", "Mg", "Er", "Er", "Er", "Er", "Er"], "cartesian_positions_angstrom": [[1.332, 1.606, -17.323], [4.618, 3.406, -15.842], [7.508, 4.672, -15.291], [2.312, 6.539, -14.991], [5.427, 6.774, -14.903], [1.219, 1.82, -14.8], [6.283, 1.696, -14.688], [3.964, 3.687, -13.105], [5.956, 5.67, -12.519], [1.985, 5.695, -12.45], [5.927, 1.658, -12.128], [1.968, 1.68, -12.249], [-0.027, 3.648, -12.184], [3.928, 7.716, -12.246], [7.955, 7.637, -12.671], [6.027, 5.408, -9.856], [1.984, 5.39, -9.836], [6.006, 2.551, -9.695], [2.0, 2.521, -9.75], [8.004, 6.039, -8.387], [4.008, 6.013, -8.428], [8.015, 1.977, -8.297], [3.993, 1.996, -8.319], [0.006, -0.016, -7.012], [0.004, 4.026, -7.015], [4.006, 7.985, -7.042], [4.002, 4.021, -7.008], [5.999, -0.01, -5.728], [6.006, 4.01, -5.722], [2.016, 7.993, -5.726], [2.002, 4.013, -5.72], [6.003, 6.003, -4.164], [6.003, 2.001, -4.164], [2.001, 6.003, -4.164], [2.001, 2.001, -4.164], [8.004, 6.003, -2.616], [0.0, 2.001, -2.616], [4.002, 6.003, -2.616], [4.002, 2.001, -2.616], [0.0, 0.0, -1.308], [0.0, 4.002, -1.308], [4.002, 8.004, -1.308], [4.002, 4.002, -1.308], [6.003, 0.0, 0.0], [6.003, 4.002, 0.0], [2.001, 8.004, 0.0], [2.001, 4.002, 0.0], [6.003, 6.003, 1.549], [6.003, 2.001, 1.549], [2.001, 6.003, 1.549], [2.001, 2.001, 1.549], [8.004, 6.003, 3.098], [0.0, 2.001, 3.098], [4.002, 6.003, 3.098], [4.002, 2.001, 3.098], [0.0, 0.0, 4.406], [0.0, 4.002, 4.406], [4.002, 8.004, 4.406], [4.002, 4.002, 4.406], [6.027, -0.027, 5.71], [6.026, 4.0, 5.707], [1.976, 8.003, 5.746], [1.978, 4.01, 5.741], [6.011, 1.988, 7.204], [1.931, 2.011, 7.276], [6.035, 5.984, 7.253], [1.921, 6.006, 7.295], [3.994, 1.996, 8.76], [3.979, 5.992, 8.763], [7.968, 1.998, 9.026], [-0.016, 5.978, 9.014], [4.562, -0.002, 9.912], [4.538, 3.983, 9.931], [7.052, 4.014, 10.111], [7.066, 7.955, 10.068], [1.358, 1.877, 11.607], [3.454, 7.936, 12.026], [3.468, 3.79, 12.055], [1.434, 5.833, 12.313], [5.477, 5.87, 12.29], [7.494, 3.799, 12.486], [7.518, 7.912, 12.436], [5.489, 1.801, 13.205], [2.945, 0.097, 14.456], [3.732, 4.288, 14.522], [7.019, 4.32, 15.091], [8.013, 0.247, 15.04], [5.377, 6.841, 15.561], [1.717, 5.805, 15.59], [3.803, 2.075, 15.843], [2.842, 7.869, 17.716], [7.658, 6.341, 17.793], [4.467, 4.631, 17.616], [1.362, 2.96, 16.985], [6.089, 1.525, 17.282], [5.389, 7.334, 19.708], [1.964, 5.034, 19.603], [7.058, 3.708, 19.497], [3.558, 2.278, 19.777], [0.384, 0.918, 19.758], [2.785, 7.612, 21.551], [7.835, 6.276, 21.934], [4.592, 4.775, 21.549], [1.626, 2.92, 22.46], [5.658, 1.452, 22.304]]}, "structure_relaxed_in_r2scan": {"lattice_angstrom": [[8.004, 0.0, 0.0], [0.0, 8.004, 0.0], [-2.276, 2.142, 39.214]], "species": ["P", "P", "Mg", "Mg", "Mg", "Mg", "Mg", "Er", "P", "P", "P", "P", "Er", "Er", "Er", "In", "In", "In", "In", "P", "P", "P", "P", "Ga", "Ga", "Ga", "Ga", "P", "P", "P", "P", "In", "In", "In", "In", "P", "P", "P", "P", "Ga", "Ga", "Ga", "Ga", "P", "P", "P", "P", "In", "In", "In", "In", "P", "P", "P", "P", "Ga", "Ga", "Ga", "Ga", "P", "P", "P", "P", "In", "In", "In", "In", "P", "P", "P", "P", "Ga", "Ga", "Ga", "Ga", "Er", "P", "P", "Er", "Er", "P", "P", "Er", "Mg", "Mg", "Mg", "Mg", "Mg", "In", "P", "Er", "Er", "Er", "Er", "Er", "Mg", "Mg", "Mg", "Mg", "Mg", "Er", "Er", "Er", "Er", "Er"], "cartesian_positions_angstrom": [[1.418, 1.614, -17.267], [4.774, 3.387, -15.924], [7.577, 4.674, -15.324], [2.296, 6.467, -14.986], [5.508, 6.745, -14.897], [1.252, 1.867, -14.792], [6.294, 1.666, -14.693], [3.936, 3.693, -13.252], [5.922, 5.672, -12.511], [1.968, 5.716, -12.419], [5.899, 1.669, -12.152], [1.956, 1.697, -12.279], [-0.049, 3.656, -12.207], [3.912, 7.753, -12.39], [7.942, 7.635, -12.717], [6.006, 5.38, -9.867], [1.981, 5.387, -9.84], [6.016, 2.534, -9.729], [1.973, 2.527, -9.786], [7.991, 6.036, -8.384], [4.001, 6.001, -8.414], [8.01, 1.965, -8.281], [3.981, 2.007, -8.338], [-0.001, -0.022, -7.015], [-0.01, 4.019, -7.028], [4.0, 7.99, -7.067], [3.993, 4.018, -7.014], [5.989, -0.007, -5.722], [5.996, 4.007, -5.707], [2.012, 7.996, -5.722], [1.991, 4.012, -5.709], [6.003, 6.003, -4.164], [6.003, 2.001, -4.164], [2.001, 6.003, -4.164], [2.001, 2.001, -4.164], [8.004, 6.003, -2.616], [0.0, 2.001, -2.616], [4.002, 6.003, -2.616], [4.002, 2.001, -2.616], [0.0, 0.0, -1.308], [0.0, 4.002, -1.308], [4.002, 8.004, -1.308], [4.002, 4.002, -1.308], [6.003, 0.0, 0.0], [6.003, 4.002, 0.0], [2.001, 8.004, 0.0], [2.001, 4.002, 0.0], [6.003, 6.003, 1.549], [6.003, 2.001, 1.549], [2.001, 6.003, 1.549], [2.001, 2.001, 1.549], [8.004, 6.003, 3.098], [0.0, 2.001, 3.098], [4.002, 6.003, 3.098], [4.002, 2.001, 3.098], [0.0, 0.0, 4.406], [0.0, 4.002, 4.406], [4.002, 8.004, 4.406], [4.002, 4.002, 4.406], [6.024, -0.019, 5.714], [6.025, 3.99, 5.711], [1.974, 8.011, 5.746], [1.976, 4.01, 5.737], [6.05, 1.984, 7.251], [1.931, 2.017, 7.307], [6.019, 5.982, 7.262], [1.908, 6.006, 7.307], [4.012, 2.0, 8.756], [3.968, 5.991, 8.762], [7.997, 2.006, 9.083], [-0.046, 5.982, 8.984], [4.55, -0.002, 9.932], [4.535, 3.984, 9.944], [7.056, 4.031, 10.132], [7.056, 7.944, 10.082], [1.326, 1.861, 11.728], [3.458, 7.929, 12.055], [3.441, 3.789, 12.054], [1.433, 5.839, 12.409], [5.483, 5.867, 12.332], [7.498, 3.816, 12.5], [7.471, 7.875, 12.435], [5.46, 1.794, 13.263], [2.88, 0.228, 14.492], [3.707, 4.274, 14.516], [6.989, 4.267, 15.159], [8.014, 0.32, 15.054], [5.352, 6.885, 15.538], [1.708, 5.821, 15.577], [3.881, 2.115, 15.842], [2.838, 7.858, 17.697], [7.632, 6.33, 17.757], [4.493, 4.599, 17.561], [1.415, 2.948, 16.916], [6.141, 1.499, 17.277], [5.411, 7.365, 19.674], [1.977, 4.988, 19.552], [7.043, 3.719, 19.441], [3.585, 2.269, 19.738], [0.405, 0.953, 19.702], [2.827, 7.606, 21.471], [7.87, 6.3, 21.86], [4.66, 4.766, 21.475], [1.644, 2.916, 22.49], [5.677, 1.517, 22.258]]}}, {"contact_face": "(100)", "contact_strains_percent": [6.4, 6.4], "area_angstrom2": 64.1, "formula": "Er24Ga16In16Mg16P35", "electron_barrier_eV": 0.86, "hole_barrier_eV": 0.88, "interface_energy_J_per_m2": -2.08, "k_mesh": [4, 4, 1], "largest_force_eV_per_angstrom": 0.031, "relaxation_settled": true, "thickest_mixed_layer_angstrom": 2.7, "contact_atoms": 40, "contact_atoms_over_3.6_angstrom_from_the_semiconductors": 20, "structure_from_the_learned_potential": {"lattice_angstrom": [[8.004, 0.0, 0.0], [0.0, 8.004, 0.0], [2.2, -0.529, 41.928]], "species": ["Mg", "Mg", "Mg", "Mg", "Er", "Er", "Er", "Er", "P", "P", "P", "P", "Er", "Er", "In", "In", "In", "In", "P", "P", "P", "P", "Ga", "Ga", "Ga", "Ga", "P", "P", "P", "P", "In", "In", "In", "In", "P", "P", "P", "P", "Ga", "Ga", "Ga", "Ga", "P", "P", "P", "P", "In", "In", "In", "In", "P", "P", "P", "P", "Ga", "Ga", "Ga", "Ga", "P", "P", "P", "P", "In", "In", "In", "In", "P", "P", "P", "Ga", "P", "Ga", "Er", "Er", "Ga", "Ga", "Er", "Er", "P", "P", "P", "Er", "Er", "Mg", "Mg", "Mg", "Mg", "Er", "Er", "Er", "Er", "Mg", "Mg", "Mg", "Mg", "Er", "Er", "Er", "Er", "Mg", "Mg", "Mg", "Mg", "Er", "Er", "Er", "Er"], "cartesian_positions_angstrom": [[4.009, 4.004, -15.641], [0.004, 4.009, -15.637], [0.005, -0.0, -15.625], [4.009, 0.004, -15.628], [2.003, 5.982, -13.248], [6.005, 5.983, -13.248], [2.003, 2.034, -13.245], [6.006, 2.033, -13.245], [4.005, 4.01, -13.076], [0.003, 4.01, -13.073], [4.004, 0.009, -13.067], [0.003, 0.008, -13.065], [4.013, 0.007, -10.323], [0.011, 0.007, -10.322], [6.011, 5.447, -10.034], [2.01, 5.447, -10.034], [2.004, 2.567, -10.033], [6.007, 2.567, -10.033], [0.001, 2.021, -8.363], [4.003, 2.022, -8.364], [4.006, 5.991, -8.364], [0.004, 5.99, -8.364], [0.006, 0.004, -7.012], [0.003, 4.008, -7.02], [4.008, 8.009, -7.013], [4.005, 4.008, -7.021], [6.009, -0.0, -5.715], [6.006, 4.002, -5.718], [2.007, 8.004, -5.715], [2.004, 4.002, -5.718], [6.003, 6.003, -4.164], [6.003, 2.001, -4.164], [2.001, 6.003, -4.164], [2.001, 2.001, -4.164], [8.004, 6.003, -2.616], [0.0, 2.001, -2.616], [4.002, 6.003, -2.616], [4.002, 2.001, -2.616], [0.0, 0.0, -1.308], [0.0, 4.002, -1.308], [4.002, 8.004, -1.308], [4.002, 4.002, -1.308], [6.003, 0.0, 0.0], [6.003, 4.002, 0.0], [2.001, 8.004, 0.0], [2.001, 4.002, 0.0], [6.003, 6.003, 1.549], [6.003, 2.001, 1.549], [2.001, 6.003, 1.549], [2.001, 2.001, 1.549], [8.004, 6.003, 3.098], [0.0, 2.001, 3.098], [4.002, 6.003, 3.098], [4.002, 2.001, 3.098], [0.0, 0.0, 4.406], [0.0, 4.002, 4.406], [4.002, 8.004, 4.406], [4.002, 4.002, 4.406], [5.975, -0.154, 5.733], [5.976, 3.778, 5.758], [2.029, 8.265, 5.698], [2.017, 4.126, 5.675], [6.036, 5.771, 7.254], [6.05, 1.755, 7.38], [2.254, 6.22, 7.105], [2.068, 2.283, 7.425], [0.294, 5.7, 8.626], [0.095, 1.477, 8.838], [4.57, 1.012, 9.536], [3.582, 6.807, 9.304], [5.125, 4.947, 9.639], [3.279, 3.198, 9.724], [6.796, -0.57, 10.089], [7.517, 3.67, 10.27], [1.707, 5.899, 10.755], [2.045, 3.564, 11.994], [4.237, 1.448, 12.366], [4.323, 5.488, 12.343], [2.067, -0.462, 12.6], [6.239, -0.504, 12.756], [6.231, 3.45, 12.739], [8.177, 1.478, 13.236], [8.164, 5.527, 13.353], [2.411, 3.486, 14.974], [2.378, -0.529, 15.175], [6.066, 3.44, 15.268], [6.066, -0.48, 15.304], [8.253, 5.459, 17.099], [8.268, 1.497, 17.088], [4.165, 5.456, 17.173], [4.139, 1.503, 17.186], [2.198, -0.535, 18.971], [2.19, 3.491, 19.005], [6.212, -0.512, 18.907], [6.22, 3.466, 18.927], [8.182, 5.483, 20.724], [8.2, 1.472, 20.721], [4.222, 5.477, 20.746], [4.206, 1.478, 20.752], [2.198, -0.534, 22.5], [2.193, 3.485, 22.509], [6.212, -0.518, 22.52], [6.217, 3.469, 22.533], [8.205, 5.484, 24.331], [8.213, 1.471, 24.331], [4.202, 5.482, 24.329], [4.193, 1.474, 24.331]]}, "structure_relaxed_in_r2scan": {"lattice_angstrom": [[8.004, 0.0, 0.0], [0.0, 8.004, 0.0], [2.203, -0.529, 41.598]], "species": ["Mg", "Mg", "Mg", "Mg", "Er", "Er", "Er", "Er", "P", "P", "P", "P", "Er", "Er", "In", "In", "In", "In", "P", "P", "P", "P", "Ga", "Ga", "Ga", "Ga", "P", "P", "P", "P", "In", "In", "In", "In", "P", "P", "P", "P", "Ga", "Ga", "Ga", "Ga", "P", "P", "P", "P", "In", "In", "In", "In", "P", "P", "P", "P", "Ga", "Ga", "Ga", "Ga", "P", "P", "P", "P", "In", "In", "In", "In", "P", "P", "P", "Ga", "P", "Ga", "Er", "Er", "Ga", "Ga", "Er", "Er", "P", "P", "P", "Er", "Er", "Mg", "Mg", "Mg", "Mg", "Er", "Er", "Er", "Er", "Mg", "Mg", "Mg", "Mg", "Er", "Er", "Er", "Er", "Mg", "Mg", "Mg", "Mg", "Er", "Er", "Er", "Er"], "cartesian_positions_angstrom": [[4.005, 3.999, -15.577], [0.006, 4.005, -15.577], [0.016, 0.01, -15.563], [3.995, 0.016, -15.563], [2.006, 5.984, -13.258], [6.005, 5.985, -13.255], [2.005, 2.031, -13.259], [6.007, 2.03, -13.257], [4.007, 4.008, -13.031], [0.003, 4.009, -13.034], [4.006, 0.006, -13.044], [0.003, 0.004, -13.046], [4.005, 0.002, -10.367], [0.004, 0.002, -10.368], [6.006, 5.448, -10.067], [2.004, 5.448, -10.068], [2.003, 2.56, -10.067], [6.006, 2.561, -10.067], [0.002, 2.003, -8.39], [4.005, 2.004, -8.391], [4.005, 6.004, -8.392], [0.003, 6.004, -8.391], [0.002, 0.001, -7.025], [0.002, 4.004, -7.042], [4.004, 8.006, -7.026], [4.004, 4.004, -7.042], [6.004, 0.0, -5.719], [6.005, 4.002, -5.725], [2.003, 8.004, -5.719], [2.003, 4.002, -5.725], [6.003, 6.003, -4.164], [6.003, 2.001, -4.164], [2.001, 6.003, -4.164], [2.001, 2.001, -4.164], [8.004, 6.003, -2.616], [0.0, 2.001, -2.616], [4.002, 6.003, -2.616], [4.002, 2.001, -2.616], [0.0, 0.0, -1.308], [0.0, 4.002, -1.308], [4.002, 8.004, -1.308], [4.002, 4.002, -1.308], [6.003, 0.0, 0.0], [6.003, 4.002, 0.0], [2.001, 8.004, 0.0], [2.001, 4.002, 0.0], [6.003, 6.003, 1.549], [6.003, 2.001, 1.549], [2.001, 6.003, 1.549], [2.001, 2.001, 1.549], [8.004, 6.003, 3.098], [0.0, 2.001, 3.098], [4.002, 6.003, 3.098], [4.002, 2.001, 3.098], [0.0, 0.0, 4.406], [0.0, 4.002, 4.406], [4.002, 8.004, 4.406], [4.002, 4.002, 4.406], [5.98, -0.122, 5.752], [5.977, 3.806, 5.78], [2.025, 8.251, 5.713], [2.011, 4.08, 5.687], [6.056, 5.802, 7.286], [6.029, 1.776, 7.439], [2.285, 6.179, 7.081], [2.054, 2.258, 7.482], [0.35, 5.775, 8.687], [0.07, 1.523, 8.894], [4.518, 0.976, 9.576], [3.565, 6.781, 9.292], [5.184, 4.947, 9.673], [3.277, 3.25, 9.739], [6.772, -0.528, 10.077], [7.592, 3.738, 10.28], [1.704, 5.957, 10.833], [2.054, 3.581, 12.032], [4.276, 1.468, 12.354], [4.364, 5.501, 12.294], [2.122, -0.402, 12.59], [6.256, -0.479, 12.725], [6.258, 3.477, 12.703], [8.187, 1.506, 13.253], [8.178, 5.582, 13.384], [2.428, 3.534, 14.969], [2.373, -0.559, 15.147], [6.067, 3.447, 15.23], [6.091, -0.473, 15.289], [8.284, 5.448, 16.99], [8.309, 1.509, 16.988], [4.173, 5.444, 17.093], [4.123, 1.518, 17.1], [2.212, -0.539, 18.89], [2.194, 3.497, 18.924], [6.213, -0.507, 18.821], [6.233, 3.462, 18.842], [8.163, 5.48, 20.623], [8.191, 1.477, 20.621], [4.256, 5.465, 20.647], [4.235, 1.491, 20.649], [2.21, -0.534, 22.378], [2.194, 3.489, 22.395], [6.209, -0.516, 22.395], [6.225, 3.471, 22.419], [8.206, 5.488, 24.204], [8.22, 1.47, 24.204], [4.213, 5.476, 24.199], [4.198, 1.482, 24.196]]}}, {"contact_face": "(110)", "contact_strains_percent": [6.4, 0.3], "area_angstrom2": 64.1, "formula": "Er21Ga15In16Mg15P35", "electron_barrier_eV": 0.25, "hole_barrier_eV": 1.48, "interface_energy_J_per_m2": -1.86, "rough_electron_barriers_at_the_semiconductors_upper_and_lower_faces_from_the_field_in_its_middle_eV": [0.5, 0.0], "k_mesh": [6, 2, 1], "largest_force_eV_per_angstrom": 0.047, "relaxation_settled": true, "thickest_mixed_layer_angstrom": 4.9, "contact_atoms": 36, "contact_atoms_over_3.6_angstrom_from_the_semiconductors": 12, "structure_from_the_learned_potential": {"lattice_angstrom": [[4.002, 4.002, 0.0], [-8.004, 8.004, 0.0], [-4.699, 2.939, 38.496]], "species": ["Mg", "Mg", "Er", "Mg", "Er", "Er", "P", "P", "Er", "Mg", "In", "Mg", "P", "In", "Er", "In", "In", "Er", "Er", "P", "Er", "P", "P", "P", "Ga", "Ga", "Ga", "Ga", "P", "P", "P", "P", "In", "In", "In", "In", "P", "P", "P", "P", "Ga", "Ga", "Ga", "Ga", "P", "P", "P", "P", "In", "In", "In", "In", "P", "P", "P", "P", "Ga", "Ga", "Ga", "Ga", "P", "P", "P", "P", "In", "In", "In", "In", "P", "P", "P", "Er", "Ga", "P", "Ga", "Ga", "Er", "Er", "Er", "P", "Mg", "P", "P", "P", "Mg", "Er", "Er", "Er", "Mg", "Mg", "Er", "Er", "Er", "Mg", "Mg", "Mg", "Er", "Er", "Er", "Mg", "Mg", "Mg"], "cartesian_positions_angstrom": [[0.518, 4.068, -15.889], [-4.964, 9.576, -15.898], [-5.582, 6.201, -15.653], [-2.281, 6.981, -15.546], [-0.213, 0.761, -15.434], [-2.739, 3.682, -15.017], [1.578, 5.216, -13.886], [-3.701, 10.527, -13.712], [-5.517, 8.434, -13.0], [0.325, 3.064, -13.024], [-1.942, 8.735, -12.74], [-3.362, 6.144, -12.61], [-1.812, 4.238, -12.15], [3.219, 4.414, -11.863], [0.084, 6.33, -11.892], [-6.116, 9.792, -10.338], [-5.687, 6.926, -10.34], [-1.822, 4.267, -9.389], [-2.309, 8.05, -9.572], [-0.028, 6.565, -9.103], [1.847, 4.456, -8.793], [-3.979, 10.134, -8.533], [0.021, 2.099, -8.428], [-3.978, 6.093, -8.457], [-0.076, 8.09, -7.105], [-4.06, 8.142, -7.068], [0.207, 0.028, -7.07], [-0.115, 4.047, -6.91], [-2.027, 8.007, -5.771], [-5.942, 8.02, -5.7], [2.065, 4.017, -5.762], [-2.123, 3.978, -5.718], [-2.001, 6.003, -4.164], [-6.003, 6.003, -4.164], [2.001, 2.001, -4.164], [2.001, 6.003, -4.164], [0.0, 6.003, -2.616], [-4.002, 6.003, -2.616], [-4.002, 10.005, -2.616], [0.0, 2.001, -2.616], [0.0, 8.004, -1.308], [-4.002, 8.004, -1.308], [0.0, 0.0, -1.308], [0.0, 4.002, -1.308], [-2.001, 8.004, 0.0], [-6.003, 8.004, 0.0], [2.001, 4.002, 0.0], [-2.001, 4.002, 0.0], [-2.001, 6.003, 1.549], [-6.003, 6.003, 1.549], [2.001, 2.001, 1.549], [2.001, 6.003, 1.549], [0.0, 6.003, 3.098], [-4.002, 6.003, 3.098], [-4.002, 10.005, 3.098], [0.0, 2.001, 3.098], [0.0, 8.004, 4.406], [-4.002, 8.004, 4.406], [0.0, 0.0, 4.406], [0.0, 4.002, 4.406], [-1.955, 8.092, 5.813], [-6.041, 7.898, 5.741], [1.992, 3.949, 5.657], [-1.985, 3.971, 5.73], [-1.788, 5.998, 7.179], [-5.694, 9.94, 7.168], [-1.808, 1.913, 7.186], [-2.896, 10.051, 7.344], [0.217, 1.901, 8.807], [0.308, 5.837, 8.891], [-2.893, 6.675, 9.382], [-4.486, 4.424, 9.528], [1.182, 3.78, 9.875], [-2.748, 10.059, 10.087], [-4.319, 8.214, 10.377], [-6.878, 8.384, 10.426], [-1.641, 2.132, 11.18], [-1.652, 5.952, 11.741], [-5.26, 10.388, 12.062], [-3.63, 3.964, 12.201], [-5.597, 5.7, 12.374], [0.41, 4.187, 12.272], [0.251, 0.709, 12.734], [-3.822, 7.728, 12.835], [0.262, 6.133, 14.524], [-0.291, 2.876, 14.57], [-3.374, 5.504, 14.733], [-5.907, 8.109, 14.742], [-2.743, 8.897, 14.943], [2.891, 3.572, 15.039], [-3.881, 10.208, 17.678], [1.484, 4.89, 17.575], [-1.173, 7.503, 17.437], [-4.55, 6.954, 17.425], [0.804, 1.519, 17.388], [-1.788, 4.151, 17.294], [-5.962, 8.182, 20.194], [-0.527, 2.839, 20.063], [-3.228, 5.477, 19.934], [-2.586, 8.809, 20.355], [2.835, 3.408, 20.419], [0.039, 6.192, 20.225]]}, "structure_relaxed_in_r2scan": {"lattice_angstrom": [[4.002, 4.002, 0.0], [-8.004, 8.004, 0.0], [-4.727, 2.942, 38.313]], "species": ["Mg", "Mg", "Er", "Mg", "Er", "Er", "P", "P", "Er", "Mg", "In", "Mg", "P", "In", "Er", "In", "In", "Er", "Er", "P", "Er", "P", "P", "P", "Ga", "Ga", "Ga", "Ga", "P", "P", "P", "P", "In", "In", "In", "In", "P", "P", "P", "P", "Ga", "Ga", "Ga", "Ga", "P", "P", "P", "P", "In", "In", "In", "In", "P", "P", "P", "P", "Ga", "Ga", "Ga", "Ga", "P", "P", "P", "P", "In", "In", "In", "In", "P", "P", "P", "Er", "Ga", "P", "Ga", "Ga", "Er", "Er", "Er", "P", "Mg", "P", "P", "P", "Mg", "Er", "Er", "Er", "Mg", "Mg", "Er", "Er", "Er", "Mg", "Mg", "Mg", "Er", "Er", "Er", "Mg", "Mg", "Mg"], "cartesian_positions_angstrom": [[0.546, 4.056, -15.828], [-4.892, 9.559, -15.85], [-5.556, 6.284, -15.572], [-2.238, 7.022, -15.592], [-0.21, 0.747, -15.299], [-2.696, 3.734, -14.894], [1.538, 5.25, -13.812], [-3.621, 10.518, -13.656], [-5.533, 8.595, -12.919], [0.235, 3.099, -12.995], [-1.781, 8.787, -12.716], [-3.225, 6.259, -12.767], [-1.825, 4.291, -12.019], [3.197, 4.425, -11.816], [0.113, 6.348, -11.806], [-6.125, 9.674, -10.18], [-5.217, 6.876, -10.519], [-1.793, 4.32, -9.284], [-2.245, 8.166, -9.522], [0.004, 6.593, -9.081], [1.813, 4.48, -8.863], [-4.003, 10.034, -8.454], [-0.036, 2.07, -8.36], [-3.893, 6.111, -8.432], [-0.111, 8.076, -7.11], [-4.085, 8.121, -7.03], [0.137, -0.035, -7.075], [-0.09, 3.99, -6.893], [-2.048, 8.008, -5.745], [-5.996, 8.004, -5.69], [2.042, 4.01, -5.745], [-2.132, 3.988, -5.723], [-2.001, 6.003, -4.164], [-6.003, 6.003, -4.164], [2.001, 2.001, -4.164], [2.001, 6.003, -4.164], [0.0, 6.003, -2.616], [-4.002, 6.003, -2.616], [-4.002, 10.005, -2.616], [0.0, 2.001, -2.616], [0.0, 8.004, -1.308], [-4.002, 8.004, -1.308], [0.0, 0.0, -1.308], [0.0, 4.002, -1.308], [-2.001, 8.004, 0.0], [-6.003, 8.004, 0.0], [2.001, 4.002, 0.0], [-2.001, 4.002, 0.0], [-2.001, 6.003, 1.549], [-6.003, 6.003, 1.549], [2.001, 2.001, 1.549], [2.001, 6.003, 1.549], [0.0, 6.003, 3.098], [-4.002, 6.003, 3.098], [-4.002, 10.005, 3.098], [0.0, 2.001, 3.098], [0.0, 8.004, 4.406], [-4.002, 8.004, 4.406], [0.0, 0.0, 4.406], [0.0, 4.002, 4.406], [-1.97, 8.097, 5.799], [-6.039, 7.914, 5.737], [1.997, 3.964, 5.66], [-1.974, 4.011, 5.721], [-1.701, 6.022, 7.222], [-5.7, 9.952, 7.205], [-1.754, 1.954, 7.177], [-2.89, 10.06, 7.358], [0.234, 1.922, 8.83], [0.386, 5.9, 8.861], [-2.892, 6.53, 9.44], [-4.582, 4.386, 9.559], [1.197, 3.821, 9.88], [-2.796, 10.029, 10.133], [-4.378, 8.049, 10.421], [-6.929, 8.367, 10.432], [-1.666, 2.145, 11.231], [-1.71, 5.922, 11.834], [-5.167, 10.386, 11.983], [-3.7, 3.947, 12.15], [-5.652, 5.661, 12.401], [0.378, 4.165, 12.23], [0.223, 0.725, 12.7], [-3.836, 7.663, 12.816], [0.211, 6.148, 14.566], [-0.259, 2.85, 14.511], [-3.453, 5.501, 14.709], [-5.928, 8.05, 14.679], [-2.799, 8.9, 14.894], [2.899, 3.49, 14.968], [-3.882, 10.196, 17.626], [1.478, 4.881, 17.513], [-1.222, 7.511, 17.377], [-4.567, 6.948, 17.377], [0.802, 1.472, 17.32], [-1.805, 4.161, 17.205], [-5.964, 8.138, 20.049], [-0.541, 2.83, 19.903], [-3.238, 5.455, 19.815], [-2.594, 8.77, 20.245], [2.814, 3.428, 20.314], [0.006, 6.177, 20.125]]}}, {"contact_face": "(210)", "contact_strains_percent": [6.4, -4.9], "area_angstrom2": 64.1, "formula": "Er17Ga16In16Mg15P38", "electron_barrier_eV": 0.85, "hole_barrier_eV": 0.89, "interface_energy_J_per_m2": -1.93, "rough_electron_barriers_at_the_semiconductors_upper_and_lower_faces_from_the_field_in_its_middle_eV": [0.5, 1.2], "k_mesh": [4, 4, 1], "largest_force_eV_per_angstrom": 0.076, "relaxation_settled": true, "thickest_mixed_layer_angstrom": 5.0, "contact_atoms": 32, "contact_atoms_over_3.6_angstrom_from_the_semiconductors": 8, "structure_from_the_learned_potential": {"lattice_angstrom": [[8.004, 0.0, 0.0], [0.0, 8.004, 0.0], [2.159, 0.436, 37.883]], "species": ["P", "Mg", "Mg", "P", "P", "Er", "Er", "Er", "Mg", "P", "P", "In", "Mg", "Er", "In", "In", "In", "P", "P", "P", "P", "Ga", "Ga", "Ga", "Ga", "P", "P", "P", "P", "In", "In", "In", "In", "P", "P", "P", "P", "Ga", "Ga", "Ga", "Ga", "P", "P", "P", "P", "In", "In", "In", "In", "P", "P", "P", "P", "Ga", "Ga", "Ga", "Ga", "P", "P", "P", "P", "In", "In", "In", "In", "P", "P", "P", "P", "Mg", "Ga", "Ga", "Ga", "P", "P", "Er", "Er", "Ga", "Er", "P", "Mg", "P", "Mg", "P", "Er", "Er", "Mg", "Mg", "Er", "Er", "Mg", "Mg", "Er", "Er", "Mg", "Mg", "Er", "Er", "Mg", "Mg", "Er", "Er"], "cartesian_positions_angstrom": [[2.824, 4.961, -15.214], [0.131, 5.076, -15.048], [5.156, 5.305, -14.352], [0.353, 1.643, -14.19], [4.201, 1.429, -14.053], [2.259, 7.376, -13.76], [6.492, 7.826, -13.04], [2.498, 3.708, -12.773], [6.916, 3.458, -12.551], [0.377, 5.6, -12.542], [4.314, 6.299, -11.978], [0.741, 1.129, -11.356], [3.902, 0.915, -11.23], [1.882, 6.248, -10.25], [6.176, 2.383, -9.926], [5.845, 5.351, -9.85], [2.143, 3.107, -9.685], [4.085, 1.924, -8.408], [7.928, 6.03, -8.398], [0.132, 2.092, -8.324], [3.842, 5.925, -8.331], [0.008, 0.011, -7.067], [-0.012, 4.08, -6.999], [4.028, 7.921, -7.044], [4.021, 3.979, -6.988], [6.021, 0.011, -5.728], [6.006, 3.998, -5.691], [2.012, 8.002, -5.734], [2.0, 3.996, -5.706], [6.003, 6.003, -4.164], [6.003, 2.001, -4.164], [2.001, 6.003, -4.164], [2.001, 2.001, -4.164], [8.004, 6.003, -2.616], [0.0, 2.001, -2.616], [4.002, 6.003, -2.616], [4.002, 2.001, -2.616], [0.0, 0.0, -1.308], [0.0, 4.002, -1.308], [4.002, 8.004, -1.308], [4.002, 4.002, -1.308], [6.003, 0.0, 0.0], [6.003, 4.002, 0.0], [2.001, 8.004, 0.0], [2.001, 4.002, 0.0], [6.003, 6.003, 1.549], [6.003, 2.001, 1.549], [2.001, 6.003, 1.549], [2.001, 2.001, 1.549], [8.004, 6.003, 3.098], [0.0, 2.001, 3.098], [4.002, 6.003, 3.098], [4.002, 2.001, 3.098], [0.0, 0.0, 4.406], [0.0, 4.002, 4.406], [4.002, 8.004, 4.406], [4.002, 4.002, 4.406], [6.01, 0.003, 5.712], [6.002, 4.046, 5.66], [1.999, 7.972, 5.719], [1.998, 3.977, 5.793], [6.05, 2.091, 7.161], [5.996, 5.973, 7.24], [2.029, 1.917, 7.316], [1.932, 6.021, 7.33], [3.988, 6.043, 8.838], [-0.017, 1.878, 8.845], [4.108, 1.8, 8.841], [7.922, 6.127, 8.953], [6.159, 0.168, 9.488], [4.042, 3.948, 9.792], [0.031, 3.948, 9.862], [4.384, 6.92, 11.126], [2.124, 3.86, 11.227], [5.966, 3.932, 11.388], [7.383, 6.321, 11.853], [4.246, 1.768, 11.911], [2.141, 7.398, 12.284], [0.272, 2.382, 12.618], [6.384, 0.578, 13.58], [2.546, 4.876, 13.608], [2.46, 1.203, 13.906], [5.55, 4.286, 14.019], [8.031, 4.789, 14.145], [0.524, 7.444, 14.936], [4.301, 7.407, 14.912], [6.262, 1.78, 16.037], [2.388, 1.795, 16.341], [4.212, 4.378, 17.008], [0.297, 4.297, 16.784], [6.35, 6.778, 17.668], [2.255, 6.854, 17.69], [4.401, 1.178, 18.718], [0.253, 1.181, 18.75], [6.369, 3.682, 19.324], [2.272, 3.597, 19.508], [4.246, 6.15, 20.21], [0.35, 6.042, 20.267], [6.508, 0.363, 21.489], [2.227, 0.437, 21.412], [4.456, 2.834, 21.874], [0.282, 2.941, 22.145]]}, "structure_relaxed_in_r2scan": {"lattice_angstrom": [[8.004, 0.0, 0.0], [0.0, 8.004, 0.0], [2.164, 0.517, 37.668]], "species": ["P", "Mg", "Mg", "P", "P", "Er", "Er", "Er", "Mg", "P", "P", "In", "Mg", "Er", "In", "In", "In", "P", "P", "P", "P", "Ga", "Ga", "Ga", "Ga", "P", "P", "P", "P", "In", "In", "In", "In", "P", "P", "P", "P", "Ga", "Ga", "Ga", "Ga", "P", "P", "P", "P", "In", "In", "In", "In", "P", "P", "P", "P", "Ga", "Ga", "Ga", "Ga", "P", "P", "P", "P", "In", "In", "In", "In", "P", "P", "P", "P", "Mg", "Ga", "Ga", "Ga", "P", "P", "Er", "Er", "Ga", "Er", "P", "Mg", "P", "Mg", "P", "Er", "Er", "Mg", "Mg", "Er", "Er", "Mg", "Mg", "Er", "Er", "Mg", "Mg", "Er", "Er", "Mg", "Mg", "Er", "Er"], "cartesian_positions_angstrom": [[2.943, 4.904, -15.224], [0.16, 5.004, -15.054], [5.249, 5.292, -14.266], [0.369, 1.563, -14.156], [4.196, 1.385, -14.021], [2.304, 7.272, -13.814], [6.559, 7.862, -12.827], [2.605, 3.769, -12.726], [7.058, 3.421, -12.471], [0.439, 5.579, -12.565], [4.33, 6.218, -12.015], [0.912, 1.12, -11.391], [3.906, 0.836, -11.304], [1.895, 6.256, -10.264], [6.089, 2.219, -10.002], [5.8, 5.22, -9.823], [2.125, 3.111, -9.687], [4.053, 2.005, -8.347], [7.921, 6.006, -8.44], [0.075, 2.065, -8.37], [3.826, 5.957, -8.331], [-0.007, 0.004, -7.094], [-0.034, 4.055, -7.032], [4.006, 7.969, -7.049], [3.979, 4.006, -6.966], [6.011, 0.01, -5.734], [5.991, 4.008, -5.692], [1.991, 8.001, -5.735], [1.961, 4.0, -5.697], [6.003, 6.003, -4.164], [6.003, 2.001, -4.164], [2.001, 6.003, -4.164], [2.001, 2.001, -4.164], [8.004, 6.003, -2.616], [0.0, 2.001, -2.616], [4.002, 6.003, -2.616], [4.002, 2.001, -2.616], [0.0, 0.0, -1.308], [0.0, 4.002, -1.308], [4.002, 8.004, -1.308], [4.002, 4.002, -1.308], [6.003, 0.0, 0.0], [6.003, 4.002, 0.0], [2.001, 8.004, 0.0], [2.001, 4.002, 0.0], [6.003, 6.003, 1.549], [6.003, 2.001, 1.549], [2.001, 6.003, 1.549], [2.001, 2.001, 1.549], [8.004, 6.003, 3.098], [0.0, 2.001, 3.098], [4.002, 6.003, 3.098], [4.002, 2.001, 3.098], [0.0, 0.0, 4.406], [0.0, 4.002, 4.406], [4.002, 8.004, 4.406], [4.002, 4.002, 4.406], [6.009, -0.01, 5.724], [6.002, 4.047, 5.67], [2.002, 7.968, 5.732], [1.999, 3.989, 5.802], [6.058, 2.081, 7.168], [6.008, 5.961, 7.276], [2.046, 1.919, 7.334], [1.961, 6.025, 7.383], [4.02, 6.076, 8.906], [-0.014, 1.829, 8.828], [4.123, 1.822, 8.852], [7.936, 6.088, 8.994], [6.112, 0.171, 9.533], [4.096, 3.958, 9.83], [0.039, 3.884, 9.882], [4.392, 6.926, 11.283], [2.148, 3.773, 11.263], [6.031, 3.868, 11.432], [7.341, 6.328, 11.856], [4.228, 1.791, 11.944], [2.114, 7.425, 12.22], [0.263, 2.458, 12.719], [6.382, 0.553, 13.547], [2.564, 4.963, 13.586], [2.422, 1.142, 13.886], [5.559, 4.424, 14.018], [8.049, 4.837, 14.118], [0.501, 7.461, 14.921], [4.289, 7.448, 14.963], [6.293, 1.79, 15.985], [2.323, 1.8, 16.307], [4.198, 4.399, 16.954], [0.302, 4.311, 16.692], [6.319, 6.771, 17.609], [2.229, 6.879, 17.64], [4.397, 1.202, 18.622], [0.216, 1.193, 18.643], [6.356, 3.656, 19.221], [2.243, 3.585, 19.418], [4.193, 6.145, 20.088], [0.3, 6.027, 20.168], [6.469, 0.44, 21.274], [2.211, 0.457, 21.233], [4.471, 2.856, 21.757], [0.302, 2.972, 22.029]]}}], "notes_on_the_results": {"notes": ["in cells 1, 2, 3 and 4 the two interfaces together are rich in the semiconductor's anions, as the search could choose among a face's endings and add atoms; a real contact with fewer to draw on could have another barrier", "at electron barriers under 0.15 eV the Fermi level is inside r²SCAN's own conduction band, whose electrons may hold the barrier up", "in all of its cells the two crystals have mixed, so the interface isn't abrupt: the barrier there is that of the mixed layer found, and not of the contact's own crystal and face, and the interface energy includes the heat of that reaction, as far as this thin cell and short search let it go", "the search could add or remove atoms at the chemical potentials given, as if from a reservoir, and the interface energy includes what that gained; had the two crystals been their only source, with pure elements left over or the alloy's proportions shifted, the same cells would give −1.74 J/m², or less if those elements reacted in turn", "along (001) this ordered alloy is a stack of pure planes, and the search tried only three of each face's four endings, so which parent compound's layer meets the contact, and a surplus of up to a plane, may come from that limit or from only a slight preference"]}, "run_times": ["structure search with the learned potential PET-MAD, 6 runs (102 to 150 atoms): 342 to 681 s each on 16 vCPUs (AMD EPYC, Intel Xeon).", "r²SCAN relaxation in our DFT code, 4 runs (102 to 107 atoms): 88 to 162 s each on 16 vCPUs (AMD EPYC, Intel Xeon).", "r²SCAN single point in our DFT code (105 atoms): 651 s on 16 vCPUs (AMD EPYC).", "r²SCAN single point in our DFT code, 3 runs (102 to 107 atoms): 77 to 181 s each on 16 vCPUs (AMD EPYC, Intel Xeon)."]}